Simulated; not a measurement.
{"material": "amorphous As₃₅Sb₁₄Se₅₁", "family": "chalcogenide glasses", "design": {"Ge": 0, "As": 35, "Sb": 14, "Si": 0, "Ga": 0, "chalcogens": {"Se": 100}}, "nominal_atomic_percent": {"As": 35, "Sb": 14, "Se": 51.0}, "method": "One small cell of this glass, which a learned potential quenched from the melt. r²SCAN-D3 in the DFT code relaxed the atoms without spin, in a cell whose volume the potential had set, and HSE06 was run on the result. A gap lies between a cell's highest filled and lowest empty levels at Γ. The gap without tail states leaves about four orbitals per hundred atoms out of each band. The formation energy is from the elements' crystals, with no correction. The quench is many orders of magnitude faster than any real melt's, and the glass has no hydrogen or pores, so a deposited film may be denser or lighter. This composition may crystallise or unmix when it is really melted. In tests r²SCAN-D3 lowered the potential's resting cells by 20 to 75 meV/atom, so the potential's structures are approximate. No glass with Sb and without Ge was compared with measurements. In such selenides this potential has given Sb four Se at 2.72 Å, where measured Ge–Ga–Sb–Se glasses have three at 2.58 Å, so this network may be its artefact.", "check_against_measurements": "None of these values has been checked against measurements.", "atoms_in_the_cell": {"As": 27, "Sb": 11, "Se": 39}, "shows_crystalline_order": false, "formation_energy_ev_per_atom": -0.061, "r2scan_gap_ev": 1.022, "r2scan_gap_without_tail_states_ev": 1.617, "hse06_gap_ev": 1.396, "hse06_gap_without_tail_states_ev": 2.037, "relaxation": {"converged": true, "steps": 13, "energy_change_ev": -1.794, "largest_force_left_ev_per_angstrom": 0.055}, "structure_from_the_learned_potential": {"cubic_cell_side_angstrom": 13.263, "positions_angstrom": {"As": [[2.992, 8.001, 9.356], [10.1, 12.084, 5.95], [5.691, 0.687, 0.082], [9.12, 9.68, 8.168], [11.156, 9.671, 5.685], [4.939, 6.187, 11.981], [5.495, 0.705, 5.89], [2.703, 12.657, 2.243], [5.133, 2.825, 9.212], [2.229, 7.269, 6.247], [9.956, 4.247, 1.72], [2.237, 0.014, 5.422], [4.438, 1.188, 2.233], [0.106, 12.265, 4.686], [11.228, 2.138, 12.444], [10.318, 10.386, 11.162], [11.933, 8.255, 0.459], [12.189, 4.028, 4.652], [12.0, 0.399, 6.194], [1.862, 0.252, 7.919], [3.353, 11.523, 8.371], [7.625, 3.517, 1.117], [13.136, 2.101, 3.3], [1.403, 8.922, 4.531], [0.223, 10.326, 6.194], [4.248, 10.713, 2.639], [11.629, 3.756, 10.495]], "Sb": [[12.944, 11.991, 0.387], [4.092, 10.788, 11.953], [1.968, 4.604, 9.196], [5.261, 5.511, 6.5], [8.776, 1.761, 11.316], [8.892, 6.839, 4.435], [5.992, 8.347, 6.939], [5.211, 7.396, 1.975], [8.253, 13.187, 7.809], [9.162, 10.518, 2.49], [0.967, 5.554, 1.494]], "Se": [[4.37, 5.206, 0.876], [11.193, 9.16, 9.262], [4.523, 12.639, 10.149], [9.799, 8.523, 12.605], [0.199, 2.707, 9.376], [1.823, 10.155, 9.647], [0.649, 2.984, 1.205], [6.096, 11.606, 0.215], [3.304, 5.948, 4.57], [7.555, 1.901, 6.326], [0.038, 9.734, 12.379], [12.201, 0.137, 11.571], [7.833, 4.064, 12.054], [3.678, 3.371, 11.016], [9.506, 12.786, 3.772], [5.283, 8.626, 9.464], [6.836, 5.236, 4.437], [12.568, 6.119, 12.824], [11.465, 9.597, 3.325], [7.614, 9.16, 4.104], [12.872, 12.651, 8.199], [8.302, 7.452, 7.785], [0.466, 5.967, 7.106], [2.773, 7.267, 11.658], [6.319, 11.844, 6.77], [9.9, 2.754, 9.146], [5.951, 13.249, 3.618], [1.839, 2.288, 4.716], [12.577, 6.069, 3.464], [2.288, 12.599, 13.138], [9.9, 3.495, 4.016], [8.065, 10.466, 10.222], [6.272, 8.003, 12.944], [3.42, 3.193, 7.47], [6.509, 4.762, 8.87], [3.479, 10.112, 4.892], [7.929, 1.097, 1.018], [3.129, 8.938, 1.445], [9.122, 6.504, 1.841]]}}, "structure_relaxed_by_dft": {"cubic_cell_side_angstrom": 13.263, "positions_angstrom": {"As": [[2.768, 7.97, 9.343], [10.269, 12.092, 5.9], [5.811, 0.642, 13.218], [9.074, 9.774, 8.273], [11.166, 9.712, 5.771], [4.654, 5.738, 11.755], [5.756, 0.94, 5.672], [2.874, 12.729, 2.251], [5.36, 2.882, 9.371], [2.27, 6.966, 5.832], [9.933, 4.346, 1.58], [2.366, 13.19, 5.586], [4.61, 1.229, 2.111], [0.341, 12.139, 4.663], [11.303, 2.322, 12.287], [10.181, 10.439, 11.372], [11.615, 8.176, 0.521], [12.029, 3.891, 4.694], [12.204, 0.334, 6.08], [1.87, 0.139, 8.041], [3.332, 11.377, 8.524], [7.663, 3.495, 0.963], [0.115, 2.223, 3.399], [1.266, 8.78, 4.412], [0.308, 10.206, 6.224], [4.265, 10.629, 2.646], [11.833, 3.918, 10.359]], "Sb": [[12.912, 12.228, 0.421], [4.346, 10.389, 12.008], [2.102, 4.607, 8.837], [5.15, 5.758, 6.805], [8.96, 2.006, 11.01], [8.792, 6.555, 4.517], [6.092, 8.482, 7.168], [5.047, 7.544, 1.763], [8.419, 13.197, 7.79], [9.048, 10.286, 2.64], [1.08, 5.88, 1.935]], "Se": [[4.225, 5.236, 0.804], [11.182, 9.478, 9.377], [4.556, 12.493, 10.262], [9.503, 8.53, 12.636], [0.44, 2.718, 9.476], [1.741, 10.145, 9.842], [0.899, 3.318, 1.462], [6.205, 11.549, 0.215], [2.959, 5.668, 3.961], [7.842, 2.004, 6.406], [12.922, 9.928, 12.476], [12.146, 0.181, 11.503], [7.938, 4.245, 11.936], [3.888, 3.44, 11.231], [9.453, 12.646, 3.771], [5.085, 8.509, 9.639], [6.557, 5.225, 4.697], [12.401, 6.25, 12.824], [11.387, 9.485, 3.403], [7.659, 8.991, 4.406], [12.812, 12.654, 8.184], [8.309, 7.5, 8.061], [0.603, 5.546, 6.857], [2.505, 6.953, 11.532], [6.341, 12.092, 6.719], [10.063, 3.135, 8.897], [6.102, 13.242, 3.499], [2.001, 2.269, 4.913], [12.305, 5.972, 3.581], [2.217, 12.609, 13.216], [9.813, 3.368, 3.774], [7.955, 10.598, 10.246], [6.128, 8.276, 12.829], [3.715, 2.864, 7.6], [6.468, 4.981, 8.909], [3.365, 9.909, 4.846], [8.093, 1.108, 0.676], [2.939, 9.15, 1.282], [8.697, 6.448, 1.916]]}}, "run_times": ["a learned potential's quench at 0.5 K/ps in LAMMPS, 4 melts to a run, 4 runs (400 atoms): 4,389 to 7,988 s each on 4 vCPUs (AMD EPYC, Intel Xeon).", "a learned potential's quench of 6 small cells in LAMMPS (78 atoms): 213 s on 4 vCPUs (AMD EPYC).", "r²SCAN-D3 relaxation, 6 runs (77 to 81 atoms): 113 to 567 s each on 16 vCPUs (AMD EPYC, Intel Xeon).", "r²SCAN-D3 single point, 6 runs (77 to 81 atoms): 9 to 23 s each on 16 vCPUs (AMD EPYC, Intel Xeon).", "HSE06 single point, 6 runs (77 to 81 atoms): 29 to 71 s each on 16 vCPUs (AMD EPYC, Intel Xeon)."]}